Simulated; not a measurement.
{"formula": "CsAu", "space_group": "Pm-3m", "property": "Mössbauer parameters", "of": {"nucleus": "197Au"}, "method": {"name": "r²SCAN", "program": "dft", "known_error": "In our tests on ten salts, and no alloy, its splittings missed the measured ones by 0.4 mm/s on average, and by as much where they were small."}, "notes": ["The parameters are for atoms at rest. They are calculated with harder PAW data than usual. Velocities are for the γ ray of 77.3 keV.", "The line was fitted to shifts from −1.47 to +2.45 mm/s, so one outside that range may be further off.", "The values leave out spin–orbit coupling.", "The remaining notes are on the crystal's structure and ground state.", "A real form can lie above another if it is made at high pressure or temperature. DFT can also misrank two forms, as r²SCAN puts rutile above anatase, and hcp Co above bcc.", "In an intermetallic compound, boride, carbide or silicide of a transition metal, the gap in r²SCAN can be too wide as well as too narrow."], "caution": "The crystal's structure or ground state is in some doubt; see the notes after the results.", "structure": {"cell": {"a": 4.274}, "sites": [["Cs", "1a", 0, 0, 0], ["Au", "1b", 0.5, 0.5, 0.5]], "relaxed_in": "r²SCAN", "starting_structure": "a measured one from the Crystallography Open Database"}, "values": {"sites": {"Au": {"isomer_shift_mm_per_s": null, "quadrupole_splitting_mm_per_s": 0}}}, "ground_state": {"method": "r²SCAN", "program": "dft", "energy_above_hull_meV_per_atom": 6, "magnetic_order": "none"}, "notes_on_the_results": {"notes": ["At Au the isomer shift comes out as +8.39 mm/s.", "By Löwdin's projections, Au's d orbitals hold 9.82 electrons. These counts move charge from anions to cations, so they compare only between sites with like neighbours, and to about 0.03 electron.", "The isomer shift is against a source in Pt, from the density at the nucleus by a straight line that is fitted to the measured shifts of 12 sites. It misses those by nearly a fifth of their range, so the shift isn't given as a value.", "The remaining notes are on the crystal's structure and ground state.", "The crystal lies 6 meV per atom above another structure of this formula, one from Alexandria in space group Cmcm."]}, "run_times": {"this_property": ["r²SCAN single point with electric field gradients (2 atoms, 500 k-points, 800 eV cutoff): 4 s on 4 vCPUs (AMD EPYC).", "r²SCAN single point (2 atoms, 500 k-points): 2 s on 4 vCPUs (AMD EPYC).", "Together these used 24 vCPU-seconds."]}}